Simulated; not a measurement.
{"formula": "AgCrSe2", "space_group": "R3m", "property": "relaxed structure and formation energy", "method": {"name": "r²SCAN", "program": "dft", "known_error": "On compounds other than oxides and halides in our tests, it missed measured formation enthalpies by 0.06 eV per atom and volumes by 1.6% on average. Its competing phases and elements may have used any of our builds. Put on one zero, their energies agreed within 0.13 meV per atom in nine of ten, but about one magnetic run in fifty ended in another state."}, "notes": ["A learned potential took the relaxation's first steps, and DFT finished it. No distortion of lower symmetry was looked for, except any that an order of spins or orbitals brings, so the crystal may be unstable against one.", "The hull is built from a list of measured and predicted phases of these elements, in the same method. Most of those were relaxed by a learned potential and then loosely by DFT, which in a few left the potential's cell as it was.", "In our tests the cohesive energies of 22 transition metals missed by 0.4 eV per atom on average, and a compound carries its elements' errors in proportion.", "A label such as Se1 counts that element's sites, in the structure's order.", "The formation energy is relative to fcc Ag, antiferromagnetic bcc Cr and trigonal Se.", "Its gap is called direct or indirect in the zone of the magnetic cell, which is twice as large as the crystal's primitive cell and folds its bands.", "r²SCAN can choose the wrong magnetic order, or give one to a crystal that really has none."], "caution": "Some of these results are doubtful; see the notes after them.", "values": {"formation_energy_eV_per_atom": -0.58, "energy_above_hull_meV_per_atom": 0, "cohesive_energy_eV_per_atom": 3.43, "band_gap_eV": 0.83, "gap_is_direct": false, "least_direct_gap_eV": 1.32, "density_g_per_cm3": 6.23, "volume_Å3_per_atom": 21.19, "magnetic_order": "antiferromagnetic", "kind_of_order_is_decided_in_this_method": true, "net_moment_μB_per_formula_unit": 0.0, "dimensions_of_bonding": 3, "is_polar": true, "nearest_neighbours_Å": {"Cr–Se": 2.52, "Ag–Se": 2.53}, "neighbours": {"Ag": "4 Se (1 at 2.53 and 3 at 2.78 Å) [AgSe₄, with angles of 84 and 129°]", "Cr": "6 Se (3 at 2.52 and 3 at 2.58 Å) [CrSe₆ octahedron, angles 86 to 95°]", "Se1": "3 Cr at 2.58 Å and 3 Ag at 2.78 Å", "Se2": "3 Cr at 2.52 Å and 1 Ag at 2.53 Å"}, "shortest_distances_of_other_pairs_Å": {"Ag–Cr": 3.19, "Ag–Ag": 3.73, "Cr–Cr": 3.73}, "lowest_mixture_of_other_formulas": [{"formula": "Cr2Se3", "space_group": "R-3", "share_of_atoms": 0.625, "formation_energy_eV_per_atom": -0.834, "structure_is_from": "the Materials Project"}, {"formula": "Ag2Se", "space_group": "P2_12_12_1", "share_of_atoms": 0.375, "formation_energy_eV_per_atom": -0.132, "structure_is_from": "the Materials Project"}], "energy_above_that_mixture_meV_per_atom": -10}, "measured": ["Measured at 300 K: a = 3.681 Å and c = 21.210 Å (Engelsman et al., Journal of Solid State Chemistry, 1973; COD 9012117). The relaxed volume is 2.1% larger. In the measured cell, the relaxed fractional coordinates put every atom within 0.04 Å of its measured place.", "The measured magnetic order is antiferromagnetic, cycloidal, with k = (0.037, 0.037, 3/2), at 1.5 K, by neutron diffraction, on a powder (Baenitz et al., arXiv:2109.02582, 2021).", "The measured ordered moment of its Cr atoms is 2.53 μB, at 1.5 K, by neutron diffraction, on a powder (Baenitz et al., arXiv:2109.02582, 2021).", "The measured direction of the moments is in the basal plane, at 4.2 K, by neutron diffraction, on a powder (Engelsman et al., Journal of Solid State Chemistry, 1973).", "The measured Weiss temperature is 75 K, from the magnetic susceptibility, on a single crystal (Baenitz et al., arXiv:2109.02582, 2021).", "The measured bulk modulus is about 57.8 GPa, at room temperature, from ultrasonic speeds of sound (Xie et al., Journal of Materials Chemistry C, 2019).", "The measured longitudinal speed of sound is 3.65 km/s, at room temperature, by the ultrasonic pulse-echo method (Xie et al., Journal of Materials Chemistry C, 2019).", "The measured transverse speed of sound is 1.78 km/s, at room temperature, by the ultrasonic pulse-echo method (Xie et al., Journal of Materials Chemistry C, 2019).", "The measured thermal conductivity of the lattice is about 0.55 W/(m K), at room temperature, by the laser flash method, on a sintered polycrystal (Li et al., arXiv:1701.01192, 2017).", "The measured temperature of disordering is 475 K, where silver disorders over the tetrahedral holes (Engelsman et al., Journal of Solid State Chemistry, 1973).", "A real order can be non-collinear, or repeat over a longer distance than any of the few arrangements that are calculated.", "An ordered moment that is measured by neutrons includes the orbital part, and in an antiferromagnet is lowered by zero-point fluctuations of the spins, while a calculated one is the spin within a sphere.", "Measured: band gap 0.5 eV (ordered layered phase, single crystal, optical conductivity from reflectivity).", "Measured: saturation moment per atom 0.7 μB (hexagonal delafossite-type, polar R3m, single crystal, in a saturating field, pulsed-field magnetization).", "Measured on CrAgSe2 (R3m): smallest direct gap 0.84 eV (film, 100 nm, optical absorption edge).", "Measured: volume 20.66 Å³/atom (4 K, diffraction)."], "structure": {"cell": {"a": 3.729, "c": 21.108}, "sites": [["Ag", "3a", 0, 0, 0], ["Cr", "3a", 0, 0, 0.1511], ["Se", "3a", 0, 0, 0.417], ["Se", "3a", 0, 0, 0.8801]], "relaxed_in": "r²SCAN", "before_relaxation": {"source": "a measured one from the Crystallography Open Database", "space_group": "R3m", "cell": {"a": 3.681, "c": 21.21}, "sites": [["Ag", "3a", 0, 0, 0], ["Cr", "3a", 0, 0, 0.1529], ["Se", "3a", 0, 0, 0.4194], ["Se", "3a", 0, 0, 0.8835]]}}, "notes_on_the_results": {"notes": ["Through its 4 Se, Ag shares a face with 1 Cr, and corners with 6 Ag (Ag–Se–Ag 84°) and 9 Cr. Through its 6 Se, Cr shares a face with 1 Ag, edges with 6 Cr, and corners with 9 Ag.", "Learned potentials relaxed some other structures of this formula and put them higher, and DFT didn't calculate them, so one may still be lower.", "The relaxed crystal is itself among the listed phases, one from the Materials Project, and the Materials Project or the COD lists a sample in its space group.", "Without a U, the gap in r²SCAN of a compound with moments on an open d shell can be several times too narrow."]}, "run_times": {"relaxation_and_ground_state": ["r²SCAN single point, 12 runs: from 7 s (4 atoms, 256 k-points, light settings) to 69 s (16 atoms, 64 k-points, spin-polarised, light settings) on 4 vCPUs, summing to 4.8 min.", "r²SCAN relaxation (4 atoms, 256 k-points, spin-polarised, 5 steps): 13 s on 4 vCPUs (Intel Xeon 6975P-C).", "r²SCAN single point with band energies, 2 runs (8 atoms, 256 k-points, spin-polarised): 52 s (bands at 25 k-points) and 60 s (bands at 89 k-points) on 4 vCPUs.", "Together these used 27 vCPU-minutes."]}}